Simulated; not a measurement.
{"material": "amorphous SiO₂/largely crystalline HfO₂ with an oxide layer of 50% Sc and 50% Te", "family": "dipole layers between amorphous silica and largely crystalline hafnia", "design": {"dopant": "Sc", "codopant": "Te", "share": 50}, "added_cations_1e14_per_cm2": {"Sc": 3.63, "Te": 3.63}, "method": "Learned potentials made this structure. NEP89 quenched the two films, and PET-MAD relaxed them, and then, with every mass set to 25 u, melted the middle of the stack at 5000 K, held it at 3200 K for 4.5 ps, cooled it to 1400 K in 9 ps and then to 100 K, and relaxed it. r²SCAN at 500 eV (PAW, Γ point, dipole correction) then relaxed it for up to 12 steps, towards 0.12 eV/Å. Atoms tagged 0 stayed where the potentials put them, and those tagged 2 moved as one body. The undoped stacks' and crystalline oxides' values were calculated beforehand in the DFT code, with the same PAW files. A threshold shift is the vacuum step of a blank, which is the same stack with a layer of HfO₂, less this stack's.", "check_against_measurements": "This method missed its check: for six elements, differences between mean shifts were 0.32 V off, where 0.25 was allowed and predicting no change gives 0.44. That supports a large change's direction, and not its size. The other quantities are unchecked. Measured with Sc alone, in other stacks: −0.05 V for a whole film of its oxide, with fixed charge taken out (Adachi et al., ECS Transactions 11(4), 157, 2007). No measured shift was compared for Te.", "limits": "There is no silicon channel, gate metal or fixed charge, and the layer was put at the interface by hand. The potentials have no explicit long-range electrostatics. PET-MAD's energies favour large dipoles more than r²SCAN's do, so it probably exaggerates differences between layers. The slab's free faces can set its gap. The melt's height is fixed by an assumed volume for each oxide, which the added thickness mostly repeats.", "note": "This is one small glass. Its step scatters from glass to glass by 0.6 to 1.2 V, depending on the layer, so only the mean of many is a prediction. A state's shares are as the DFT code divides it among the atoms, and another division would give other shares.", "zero_of_the_shifts": "The blank only adds HfO₂ to HfO₂, which should shift nothing, yet its vacuum step lies 0.26 ± 0.05 V from that of the stack with no layer, for an unknown cause. So the zero of these shifts is unsure by about that much, and those from the blank were mostly more negative than the measured ones.", "threshold_shift_of_all_cells_V": {"mean": -0.511, "standard_error": 0.065, "cells": 126, "mean_from_the_stack_with_no_layer": -0.248}, "r2SCAN": {"vacuum_step_hafnia_less_silica_eV": -1.85, "slab_gap_eV": 3.976, "highest_filled_state_shares": {"Si": 0.01, "O": 0.78, "Hf": 0.03, "Te": 0.17, "Sc": 0.01}, "lowest_empty_state_shares": {"Si": 0.01, "O": 0.42, "Hf": 0.18, "Te": 0.34, "Sc": 0.05}, "threshold_shift_V": 0.009, "largest_force_left_eV_per_angstrom": 0.117, "dopants": {"Sc": {"effective_coordination_number": 5.2, "oxygen_bond_angstrom": 2.093, "share_of_its_oxygens_on_Si": 0.25, "share_of_its_oxygens_on_Hf": 0.79}, "Te": {"effective_coordination_number": 3.08, "oxygen_bond_angstrom": 1.913, "share_of_its_oxygens_on_Si": 0.23, "share_of_its_oxygens_on_Hf": 0.62}}, "Si_O_Si_bridges": 43, "oxygens_on_one_Si": 10, "O_O_bonds": 0}, "structure_from_the_learned_potentials": {"cell_angstrom": [10.5, 10.5, 30.0], "elements": "Si O O O O Si Si O O O Si O Si O O Si Si O Si Si O O O O O O O Si O O Si O O O O O O O Si O Si Si O O Si O Si O O O O Si O O O O Si O O O Si O O Si O O Si O O Si Si Si O O O O Hf O O Hf Hf O O O O O Hf O O O O O Hf O O O Hf O O O O O O Hf O O Hf Hf Hf O O O O O Hf O O Hf Hf Hf O O Hf O O Hf O O O O Hf Hf O O Hf O Hf O Hf Hf O Hf Hf O O Te O Sc Te O O O Te O O Sc O O O Te Sc Sc O O O O", "tags": "1111101001001000110101010100110100111100100110101001001000011110010110111121112112111211121211222122111121221212211111122222212121221122221222221111111111111111111111", "positions_angstrom": [[3.986, 1.393, 17.044], [7.913, 8.449, 12.518], [2.64, 8.548, 11.524], [9.096, 0.092, 13.47], [4.37, 0.539, 18.392], [1.683, 9.349, 6.216], [9.088, 7.078, 9.817], [3.358, 4.165, 8.812], [4.925, 0.256, 5.974], [8.383, 8.513, 10.127], [9.61, 0.079, 6.401], [5.833, 0.377, 8.441], [3.242, 1.78, 11.74], [0.012, 7.313, 9.093], [5.95, 8.423, 5.645], [5.747, 9.278, 8.711], [8.09, 2.599, 10.31], [2.806, 3.257, 12.225], [7.364, 8.308, 6.489], [6.227, 1.406, 11.968], [2.105, 6.207, 8.06], [8.67, 4.981, 13.499], [8.967, 1.576, 6.223], [9.679, 2.472, 13.955], [4.511, 8.769, 7.765], [5.79, 8.721, 10.238], [7.072, 8.589, 8.072], [4.584, 9.181, 6.171], [9.013, 1.688, 11.335], [2.182, 0.592, 12.178], [1.116, 0.447, 8.521], [2.393, 8.407, 14.895], [8.209, 4.13, 6.913], [3.106, 8.949, 5.493], [9.895, 8.378, 14.345], [2.936, 5.969, 12.527], [6.51, 2.373, 10.694], [2.776, 0.711, 16.208], [8.014, 2.541, 7.145], [8.266, 6.064, 8.813], [9.337, 9.066, 13.006], [0.682, 6.831, 7.688], [0.907, 7.991, 6.61], [0.169, 9.199, 12.046], [7.177, 8.965, 11.131], [1.533, 2.036, 8.506], [8.796, 1.608, 12.984], [8.243, 2.182, 8.717], [1.632, 4.978, 10.553], [2.145, 10.183, 7.528], [6.48, 2.259, 6.737], [1.561, 9.758, 11.434], [10.131, 0.107, 7.958], [10.202, 5.732, 7.032], [7.173, 1.895, 13.209], [7.892, 6.78, 6.319], [8.597, 5.654, 7.263], [3.987, 2.076, 7.546], [8.492, 9.428, 6.081], [9.338, 6.388, 11.256], [1.988, 4.682, 12.147], [3.685, 6.547, 10.133], [8.439, 4.092, 10.814], [5.31, 1.259, 7.178], [0.48, 10.253, 5.522], [3.469, 1.837, 10.137], [3.064, 2.584, 8.745], [1.268, 10.246, 9.945], [4.882, 7.52, 12.501], [2.675, 5.5, 9.379], [3.519, 7.2, 11.626], [8.382, 5.268, 11.96], [0.151, 7.869, 20.473], [4.679, 1.39, 12.392], [1.946, 9.245, 22.693], [0.884, 4.665, 13.268], [7.406, 9.196, 18.857], [4.192, 6.197, 15.567], [8.945, 9.245, 22.691], [3.564, 9.176, 19.083], [1.968, 6.562, 20.4], [3.696, 8.918, 24.506], [7.433, 7.839, 20.446], [3.666, 7.806, 20.645], [0.776, 2.509, 19.109], [1.942, 1.272, 22.491], [0.327, 4.332, 18.212], [2.064, 5.179, 18.747], [3.462, 2.603, 20.415], [5.445, 3.993, 22.692], [7.155, 5.346, 20.729], [8.946, 3.997, 22.695], [5.522, 6.881, 20.42], [5.49, 8.58, 19.184], [3.695, 1.226, 24.446], [0.194, 6.478, 24.456], [3.697, 10.358, 22.975], [0.291, 5.351, 20.885], [7.196, 6.477, 24.451], [1.946, 3.996, 22.69], [9.145, 5.122, 18.938], [9.055, 7.684, 18.45], [3.71, 5.31, 20.831], [8.851, 1.161, 20.373], [0.198, 3.667, 24.505], [2.011, 7.86, 18.805], [5.445, 7.772, 24.082], [0.194, 10.36, 22.976], [7.233, 4.306, 18.809], [7.194, 3.667, 24.507], [7.062, 8.562, 17.009], [0.194, 8.92, 24.505], [8.943, 1.273, 22.495], [3.612, 0.026, 20.787], [3.884, 4.089, 19.137], [7.377, 5.869, 17.206], [0.41, 8.433, 16.844], [0.715, 9.538, 15.284], [9.059, 6.536, 20.401], [8.945, 7.773, 24.082], [8.946, 6.524, 22.497], [3.697, 6.476, 24.454], [5.445, 2.521, 24.081], [5.443, 1.272, 22.495], [0.195, 1.226, 24.448], [1.932, 1.299, 20.374], [7.194, 8.918, 24.506], [5.658, 3.095, 19.273], [5.443, 6.52, 22.498], [1.766, 10.472, 18.781], [8.945, 2.521, 24.081], [1.944, 7.774, 24.085], [7.118, 0.192, 20.76], [8.291, 2.857, 19.765], [0.196, 5.112, 22.982], [5.446, 9.243, 22.689], [3.696, 5.11, 22.98], [7.196, 1.225, 24.452], [0.286, 9.008, 18.807], [7.196, 5.108, 22.98], [1.944, 6.524, 22.501], [1.946, 2.521, 24.077], [7.197, 10.359, 22.978], [3.695, 3.667, 24.505], [5.332, 1.64, 16.135], [5.662, 6.018, 13.476], [5.306, 5.687, 18.701], [5.25, 1.348, 20.231], [2.669, 7.108, 16.231], [3.95, 8.213, 17.166], [6.939, 0.697, 18.249], [6.838, 10.48, 11.535], [8.81, 7.021, 16.568], [0.199, 0.331, 20.92], [9.196, 10.261, 18.93], [5.726, 7.063, 16.732], [10.14, 5.627, 16.54], [3.333, 2.813, 17.57], [0.517, 3.346, 16.51], [7.198, 1.428, 16.541], [1.234, 1.619, 17.164], [10.133, 4.208, 14.656], [10.455, 0.507, 16.272], [6.843, 5.891, 11.941], [7.549, 3.184, 17.046], [6.567, 6.999, 14.761]]}, "structure_after_r2SCAN": {"cell_angstrom": [10.5, 10.5, 30.0], "elements": "Si O O O O Si Si O O O Si O Si O O Si Si O Si Si O O O O O O O Si O O Si O O O O O O O Si O Si Si O O Si O Si O O O O Si O O O O Si O O O Si O O Si O O Si O O Si Si Si O O O O Hf O O Hf Hf O O O O O Hf O O O O O Hf O O O Hf O O O O O O Hf O O Hf Hf Hf O O O O O Hf O O Hf Hf Hf O O Hf O O Hf O O O O Hf Hf O O Hf O Hf O Hf Hf O Hf Hf O O Te O Sc Te O O O Te O O Sc O O O Te Sc Sc O O O O", "tags": "1111101001001000110101010100110100111100100110101001001000011110010110111121112112111211121211222122111121221212211111122222212121221122221222221111111111111111111111", "positions_angstrom": [[3.726, 1.017, 16.714], [7.874, 8.416, 12.485], [2.671, 8.558, 11.468], [9.075, 0.018, 13.416], [4.157, 0.176, 18.048], [1.683, 9.349, 6.216], [9.086, 7.084, 9.812], [3.358, 4.165, 8.812], [4.925, 0.256, 5.974], [8.391, 8.529, 10.116], [9.61, 0.079, 6.401], [5.833, 0.377, 8.441], [3.236, 1.789, 11.741], [0.012, 7.313, 9.093], [5.95, 8.423, 5.645], [5.747, 9.278, 8.711], [8.108, 2.577, 10.295], [2.751, 3.253, 12.226], [7.364, 8.308, 6.489], [6.231, 1.42, 11.963], [2.105, 6.207, 8.06], [8.621, 4.922, 13.457], [8.967, 1.576, 6.223], [9.812, 2.398, 13.767], [4.511, 8.769, 7.765], [5.785, 8.704, 10.228], [7.072, 8.589, 8.072], [4.584, 9.181, 6.171], [9.006, 1.595, 11.26], [2.204, 0.578, 12.174], [1.116, 0.447, 8.521], [2.297, 8.202, 14.519], [8.209, 4.13, 6.913], [3.106, 8.949, 5.493], [9.878, 8.265, 14.251], [2.928, 5.97, 12.49], [6.53, 2.406, 10.711], [2.461, 0.36, 15.903], [8.014, 2.541, 7.145], [8.266, 6.064, 8.813], [9.33, 8.993, 12.946], [0.682, 6.831, 7.688], [0.907, 7.991, 6.61], [0.186, 9.179, 12.016], [7.166, 8.97, 11.109], [1.533, 2.036, 8.506], [8.832, 1.528, 12.905], [8.243, 2.182, 8.717], [1.612, 4.983, 10.538], [2.145, 10.183, 7.528], [6.48, 2.259, 6.737], [1.575, 9.752, 11.419], [10.131, 0.107, 7.958], [10.202, 5.732, 7.032], [7.221, 1.867, 13.195], [7.892, 6.78, 6.319], [8.597, 5.654, 7.263], [3.987, 2.076, 7.546], [8.492, 9.428, 6.081], [9.341, 6.388, 11.253], [1.964, 4.692, 12.129], [3.696, 6.537, 10.111], [8.542, 4.046, 10.794], [5.31, 1.259, 7.178], [0.48, 10.253, 5.522], [3.476, 1.845, 10.141], [3.064, 2.584, 8.745], [1.27, 10.255, 9.942], [4.905, 7.445, 12.438], [2.675, 5.5, 9.379], [3.518, 7.2, 11.593], [8.393, 5.234, 11.91], [-0.064, 7.549, 20.245], [4.686, 1.452, 12.405], [1.759, 8.899, 22.381], [0.883, 4.743, 13.275], [7.206, 8.93, 18.572], [4.08, 5.978, 15.274], [8.757, 8.899, 22.379], [3.383, 8.841, 18.792], [1.795, 6.26, 20.116], [3.509, 8.572, 24.194], [7.21, 7.553, 20.161], [3.527, 7.481, 20.372], [0.551, 2.238, 18.954], [1.754, 0.926, 22.179], [0.108, 4.106, 18.125], [1.911, 4.907, 18.466], [3.293, 2.274, 20.102], [5.258, 3.647, 22.379], [6.93, 5.025, 20.434], [8.759, 3.651, 22.383], [5.333, 6.52, 20.106], [5.3, 8.134, 18.737], [3.507, 0.88, 24.134], [0.007, 6.132, 24.144], [3.509, 10.012, 22.663], [0.112, 4.995, 20.513], [7.008, 6.131, 24.139], [1.759, 3.65, 22.378], [8.87, 4.878, 18.677], [8.889, 7.479, 18.167], [3.541, 4.972, 20.527], [8.685, 0.887, 20.062], [0.01, 3.321, 24.193], [1.795, 7.612, 18.641], [5.258, 7.426, 23.769], [0.007, 10.014, 22.664], [7.012, 4.01, 18.455], [7.006, 3.321, 24.195], [6.926, 8.356, 16.703], [0.007, 8.574, 24.192], [8.756, 0.927, 22.183], [3.455, -0.3, 20.481], [3.681, 3.766, 18.826], [7.178, 5.67, 16.957], [0.464, 8.314, 16.669], [0.721, 9.473, 15.167], [8.835, 6.285, 20.107], [8.757, 7.427, 23.77], [8.759, 6.178, 22.185], [3.509, 6.13, 24.141], [5.257, 2.175, 23.769], [5.255, 0.926, 22.183], [0.007, 0.88, 24.136], [1.762, 0.988, 20.1], [7.006, 8.572, 24.194], [5.458, 2.784, 18.97], [5.256, 6.174, 22.186], [1.606, 10.233, 18.497], [8.758, 2.175, 23.769], [1.757, 7.428, 23.773], [6.941, -0.104, 20.437], [8.123, 2.548, 19.362], [0.008, 4.766, 22.67], [5.259, 8.897, 22.377], [3.509, 4.764, 22.668], [7.008, 0.879, 24.14], [0.102, 8.791, 18.623], [7.008, 4.762, 22.668], [1.756, 6.178, 22.188], [1.758, 2.175, 23.765], [7.009, 10.013, 22.666], [3.508, 3.321, 24.193], [5.057, 1.244, 15.784], [5.619, 5.867, 13.3], [5.096, 5.337, 18.38], [5.08, 1.03, 19.889], [2.466, 6.845, 15.774], [3.631, 7.928, 16.859], [6.664, 0.419, 17.957], [6.793, 10.479, 11.519], [8.6, 6.799, 16.281], [0.022, -0.076, 20.584], [8.971, 10.026, 18.615], [5.501, 6.879, 16.538], [9.966, 5.458, 16.406], [3.097, 2.436, 17.272], [0.318, 3.171, 16.409], [6.925, 1.108, 16.232], [1.005, 1.432, 16.99], [10.092, 4.125, 14.572], [10.225, 0.347, 16.113], [6.85, 5.817, 11.818], [7.185, 2.894, 16.687], [6.472, 6.822, 14.622]]}, "run_times": ["melt and quench of 2 cells with the learned potential PET-MAD, 64 runs (166 atoms): 2,055 to 4,814 s each on 4 vCPUs (AMD EPYC, Intel Xeon).", "r²SCAN relaxation, 128 runs (166 atoms): 116 to 928 s each on 16 vCPUs (AMD EPYC, Intel Xeon).", "HSE06 single point, 4 runs (166 atoms): 445 to 542 s each on 16 vCPUs (AMD EPYC)."]}